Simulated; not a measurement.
{"formula": "Ni2Rh3Pt", "space_group": "C2/m", "property": "relaxed structure and formation energy", "method": {"name": "r²SCAN", "program": "dft", "known_error": "On magnetic metals in our tests, it missed measured formation enthalpies by 0.08 eV per atom and volumes by 2% on average. Its competing phases and elements may have used any of our builds. Put on one zero, their energies agreed within 0.13 meV per atom in nine of ten, but about one magnetic run in fifty ended in another state."}, "notes": ["A learned potential took the relaxation's first steps, and DFT finished it. No distortion of lower symmetry was looked for, except any that an order of spins or orbitals brings, so the crystal may be unstable against one.", "The values with spin–orbit coupling rest on a further run, with no atom moved and the spins started along c. All the others leave it out.", "The hull is built from a list of measured and predicted phases of these elements, in the same method. Most of those were relaxed by a learned potential and then loosely by DFT, which in a few left the potential's cell as it was.", "In our tests the cohesive energies of 22 transition metals missed by 0.4 eV per atom on average, and a compound carries its elements' errors in proportion.", "The states at the Fermi level are averaged over about 0.1 eV.", "A label such as Ni1 counts that element's sites, in the structure's order.", "The formation energy is relative to ferromagnetic fcc Ni, fcc Rh and fcc Pt.", "Our list of phases has no other structure of this formula, so none was compared.", "The magnetic orders were compared without spin–orbit coupling, which is strong on Rh, and can change which is lowest.", "r²SCAN can give a metal moments that are too large, or that the real one lacks, and can choose the wrong order."], "structure": {"cell": {"a": 11.298, "b": 3.736, "c": 8.372, "beta": 116.47}, "sites": [["Ni", "4i", 0.0439, 0, 0.3755], ["Ni", "4i", 0.2913, 0, 0.6227], ["Rh", "4i", 0.1242, 0, 0.131], ["Rh", "4i", 0.2088, 0, 0.8748], ["Rh", "4i", 0.4618, 0, 0.1306], ["Pt", "4i", 0.3735, 0, 0.3838]], "relaxed_in": "r²SCAN", "before_relaxation": {"source": "a calculated one from the Alexandria database", "space_group": "C2/m", "cell": {"a": 11.42, "b": 3.791, "c": 8.39, "beta": 116.6}, "sites": [["Ni", "4i", 0.0431, 0, 0.3747], ["Ni", "4i", 0.2911, 0, 0.6232], ["Rh", "4i", 0.1242, 0, 0.1284], ["Rh", "4i", 0.2091, 0, 0.8749], ["Rh", "4i", 0.461, 0, 0.129], ["Pt", "4i", 0.3736, 0, 0.3843]]}}, "values": {"formation_energy_eV_per_atom": -0.007, "energy_above_hull_meV_per_atom": 45, "cohesive_energy_eV_per_atom": 5.22, "band_gap_eV": 0.0, "states_at_fermi_level_per_eV_per_atom": 1.16, "unenhanced_sommerfeld_coefficient_mJ_per_K2_per_mol_of_atoms": 2.73, "density_g_per_cm3": 13.04, "volume_Å3_per_atom": 13.18, "magnetic_order": "ferromagnetic", "kind_of_order_is_decided_in_this_method": true, "net_moment_μB_per_formula_unit": 4.27, "formation_energy_with_spin_orbit_eV_per_atom": -0.007, "band_gap_with_spin_orbit_eV": 0.0, "states_at_fermi_level_with_spin_orbit_per_eV_per_atom": 1.18, "dimensions_of_bonding": 3, "is_polar": false, "nearest_neighbours_Å": {"Ni–Pt": 2.55, "Ni–Rh": 2.58, "Rh–Rh": 2.62}, "neighbours": {"Ni1": "4 Rh (1 at 2.58, 2 at 2.62 and 1 at 2.68 Å), 4 Pt (2 at 2.60 and 2 at 2.71 Å) and 4 Ni (3 at 2.63 and 1 at 2.68 Å) [cuboctahedron]", "Ni2": "3 Pt (1 at 2.55 and 2 at 2.62 Å), 5 Ni (2 at 2.62 and 3 at 2.63 Å) and 4 Rh (3 at 2.63 and 1 at 2.66 Å) [cuboctahedron]", "Rh1": "3 Ni (1 at 2.58 and 2 at 2.63 Å), 8 Rh at 2.62 to 2.71 Å and 1 Pt at 2.66 Å [cuboctahedron]", "Rh2": "8 Rh at 2.65 to 2.71 Å, 2 Ni at 2.66 and 2.68 Å and 2 Pt at 2.69 Å [cuboctahedron]", "Rh3": "8 Rh at 2.62 to 2.71 Å, 3 Ni (2 at 2.62 and 1 at 2.63 Å) and 1 Pt at 2.71 Å [cuboctahedron]", "Pt": "7 Ni at 2.55 to 2.71 Å, 1 Pt at 2.65 Å and 4 Rh (1 at 2.66, 2 at 2.69 and 1 at 2.71 Å) [cuboctahedron]"}, "lowest_mixture_of_other_formulas": [{"formula": "Rh", "share_of_atoms": 0.5}, {"formula": "Ni3Pt", "space_group": "Pm-3m", "share_of_atoms": 0.333, "formation_energy_eV_per_atom": -0.09, "structure_is_from": "the Materials Project"}, {"formula": "NiPt", "space_group": "P4/mmm", "share_of_atoms": 0.167, "formation_energy_eV_per_atom": -0.132, "structure_is_from": "the Materials Project"}], "energy_above_that_mixture_meV_per_atom": 45}, "run_times": {"relaxation_and_ground_state": ["The learned potential PET-OMat, first guess at the structure, which DFT may not use (12 atoms): 10 s on 4 vCPUs (AMD EPYC).", "r²SCAN single point, 2 runs (12 atoms): 12 s (72 k-points, spin-polarised) and 33 s (240 k-points, light settings) on 4 vCPUs.", "r²SCAN single point, 49 runs (spin-polarised): from 8 s (12 atoms, 240 k-points, light settings) to 1.8 min (24 atoms, 320 k-points) on 16 vCPUs, summing to 20 min.", "r²SCAN relaxation, 4 runs (spin-polarised): from 27 s (12 atoms, 240 k-points, 6 steps) to 88 s (24 atoms, 128 k-points, 5 steps) on 16 vCPUs, summing to 3.4 min.", "r²SCAN single point with band energies, 2 runs (12 atoms, 640 k-points, bands at 212 k-points, spin-polarised): 28 to 41 s each on 16 vCPUs (AMD EPYC).", "r²SCAN single point with density of states (12 atoms, 135 k-points, 1,080-point k-mesh for the density of states, spin-polarised): 22 s on 16 vCPUs (AMD EPYC).", "r²SCAN+SOC single point with density of states (12 atoms, 135 k-points, 1,080-point k-mesh for the density of states): 83 s on 16 vCPUs (AMD EPYC).", "Together these used 7.1 vCPU-hours."]}}